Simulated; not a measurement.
{"formula": "Gd3FeAlS7", "space_group": "P6_3", "property": "phonon spectrum", "method": {"name": "harmonic phonons by finite displacements in r²SCAN", "program": "The DFT code for the forces and phonopy 4.13 for the interpolation, with our own scripts for the force constants and sums", "known_error": "In our tests of r²SCAN on magnetic insulators, mostly with a U, the highest optical frequency at Γ, without any longitudinal shift, was typically 1% from the measured one and at worst 35% (17 crystals), and the entropy, which lacks the spins' part, up to 22% too low (4)."}, "notes": ["The force constants are from frozen waves at 8 distinct wavevectors, on a superlattice that is at least 12 Å across.", "Its magnetic state has less symmetry than its space group, as has any distortion that comes with it, which can split modes, and where it makes two kinds of one named point, the softer is listed.", "The LO–TO splitting is from Born charges and ε∞ found by perturbation theory with PBEsol+U, on the crystal as relaxed in PBEsol+U, with a U of 3.5 eV on Fe, so the longitudinal modes and the highest frequency are less sure than the rest.", "The optical frequencies at Γ are without the shift of the longitudinal modes.", "The sums over the modes are given whether or not the crystal survives to each temperature, and leave out anharmonicity, thermal expansion and the spins' part.", "The forces are those of its calculated ferrimagnetic order at 0 K.", "An instability between the calculated wavevectors could be missed, as could a weak one to a uniform strain.", "The Debye temperature is that of a Debye spectrum with the same mean frequency, and can lie far from the usual one, which rests on the sound waves.", "The dispersion's lines are in the reciprocal axes of the conventional cell, and run from Γ up to the wave that doubles the primitive cell. A point with * is interpolated, which is least sure for the lowest branches, and can make a real mode imaginary. At ζ = 0 the longitudinal modes have their shift for that direction. The moments make some equivalent directions unlike. Each line is only one of those, and its indices don't say which.", "The remaining notes are on the crystal's structure and ground state.", "r²SCAN can choose the wrong magnetic order, or give one to a crystal that really has none."], "caution": "The crystal's structure or ground state is in some doubt; see the notes after the results.", "structure": {"cell": {"a": 9.702, "c": 6.155}, "sites": [["Gd", "6c", 0.1531, 0.3773, 0], ["Fe", "2a", 0, 0, 0.3249], ["Al", "2b", "1/3", "2/3", 0.4238], ["S", "2b", "1/3", "2/3", 0.7859], ["S", "6c", 0.0924, 0.5706, 0.2719], ["S", "6c", 0.1, 0.2357, 0.5839]], "relaxed_in": "r²SCAN", "starting_structure": "a calculated one from the Open Quantum Materials Database"}, "values": {"has_imaginary_modes": false, "highest_frequency_cm-1": 492, "optical_frequencies_at_gamma_cm-1": [47, 66, 69, 71, 75, 78, 82, 82, 84, 87, 89, 90, 91, 95, 100, 108, 126, 130, 133, 141, 142, 148, 149, 154, 163, 166, 174, 176, 179, 180, 190, 192, 197, 199, 201, 203, 204, 208, 222, 222, 224, 230, 231, 238, 240, 240, 242, 244, 257, 259, 263, 263, 267, 267, 275, 280, 283, 291, 292, 294, 297, 361, 363, 437, 438, 451, 452, 476, 481], "highest_longitudinal_frequency_at_gamma_cm-1": 491, "frequencies_at_zone_boundary_cm-1": {"L": [35, 54, 57, 57, 62, 64, 64, 68, 72, 74, 78, 81, 87, 88, 95, 97, 101, 102, 108, 112, 129, 129, 137, 138, 148, 149, 152, 153, 180, 183, 185, 191, 194, 196, 196, 199, 200, 202, 207, 208, 214, 215, 218, 221, 227, 229, 233, 234, 240, 241, 248, 249, 258, 258, 266, 267, 276, 276, 284, 286, 290, 291, 298, 299, 368, 368, 444, 445, 445, 446, 489, 489], "M": [38, 44, 50, 51, 56, 65, 72, 72, 74, 78, 81, 84, 89, 89, 92, 94, 97, 103, 105, 113, 128, 132, 141, 142, 147, 151, 158, 168, 169, 176, 177, 180, 182, 189, 191, 196, 199, 201, 203, 212, 218, 221, 224, 227, 232, 234, 238, 240, 242, 243, 245, 251, 255, 262, 271, 271, 276, 283, 286, 288, 290, 294, 298, 299, 362, 362, 438, 448, 452, 456, 478, 479], "A": [44, 51, 54, 57, 58, 60, 61, 63, 63, 66, 82, 87, 90, 92, 94, 94, 104, 106, 114, 114, 124, 127, 139, 139, 147, 147, 150, 152, 179, 180, 181, 187, 192, 194, 198, 200, 202, 203, 205, 210, 211, 214, 216, 221, 232, 233, 238, 238, 244, 245, 246, 247, 256, 256, 265, 266, 278, 279, 280, 283, 291, 292, 297, 297, 368, 368, 443, 444, 445, 446, 491, 491]}, "dispersion_cm-1": {"(ζ, 0, 0)": {"ζ = 0": [0, 0, 0, 47, 66, 69, 71, 75, 78, 83, 83, 84, 87, 89, 90, 91, 95, 101, 108, 126, 130, 133, 142, 148, 149, 151, 155, 163, 166, 176, 177, 179, 180, 190, 193, 199, 201, 203, 204, 208, 218, 222, 224, 230, 231, 233, 238, 240, 241, 242, 244, 257, 259, 263, 264, 267, 275, 280, 283, 291, 292, 294, 296, 297, 361, 363, 438, 450, 452, 452, 476, 481], "ζ = 1/4*": [24, 26, 39, 52, 64, 67, 69, 72, 75, 80, 82, 85, 86, 89, 90, 93, 96, 100, 110, 121, 131, 131, 140, 145, 148, 150, 156, 166, 167, 175, 176, 180, 182, 190, 193, 196, 199, 203, 205, 210, 217, 222, 225, 229, 231, 234, 237, 240, 241, 242, 244, 253, 255, 261, 268, 271, 275, 281, 285, 290, 292, 296, 297, 297, 361, 363, 438, 448, 453, 454, 477, 480], "ζ = 1/2": [40, 42, 47, 50, 60, 68, 70, 73, 76, 77, 81, 83, 88, 90, 92, 94, 96, 99, 105, 122, 127, 133, 137, 141, 144, 151, 157, 168, 171, 175, 177, 180, 184, 190, 192, 194, 199, 201, 206, 212, 218, 221, 225, 228, 231, 234, 238, 240, 241, 242, 244, 250, 253, 258, 272, 273, 275, 282, 286, 288, 293, 297, 297, 298, 362, 362, 438, 447, 453, 456, 478, 479]}, "(ζ, ζ, 0)": {"ζ = 0": [0, 0, 0, 47, 66, 69, 71, 75, 78, 83, 83, 84, 87, 89, 90, 91, 95, 100, 108, 126, 130, 133, 141, 148, 149, 152, 155, 163, 166, 175, 176, 179, 180, 190, 193, 199, 200, 203, 204, 208, 219, 222, 223, 230, 231, 235, 238, 240, 241, 242, 244, 257, 259, 263, 265, 267, 275, 280, 283, 291, 292, 293, 296, 297, 361, 363, 438, 450, 452, 452, 476, 481], "ζ = 1/3*": [44, 47, 49, 55, 57, 60, 67, 71, 79, 80, 81, 85, 86, 89, 93, 95, 97, 99, 109, 117, 122, 134, 140, 141, 146, 147, 158, 169, 173, 175, 177, 179, 183, 191, 191, 195, 197, 199, 211, 213, 217, 222, 223, 227, 229, 237, 238, 239, 241, 242, 242, 251, 256, 258, 271, 273, 276, 284, 287, 289, 289, 295, 296, 300, 362, 362, 438, 450, 451, 456, 478, 478], "ζ = 1/2": [38, 44, 50, 51, 56, 65, 72, 72, 74, 78, 81, 84, 89, 89, 92, 94, 97, 103, 105, 113, 128, 132, 141, 142, 147, 151, 158, 168, 169, 176, 177, 180, 182, 189, 191, 196, 199, 201, 203, 212, 218, 221, 224, 227, 232, 234, 238, 240, 242, 243, 245, 251, 255, 262, 271, 271, 276, 283, 286, 288, 290, 294, 298, 299, 362, 362, 438, 448, 452, 456, 478, 479]}, "(0, 0, ζ)": {"ζ = 0": [0, 0, 0, 47, 66, 69, 71, 75, 78, 82, 83, 84, 87, 89, 90, 91, 96, 100, 108, 126, 130, 133, 141, 142, 148, 149, 156, 166, 166, 174, 177, 179, 190, 190, 197, 198, 201, 203, 203, 208, 218, 222, 224, 229, 231, 236, 238, 240, 241, 242, 244, 257, 259, 263, 263, 267, 274, 275, 280, 283, 292, 294, 297, 301, 362, 363, 437, 438, 451, 452, 481, 491], "ζ = 1/4*": [33, 35, 53, 59, 61, 63, 65, 66, 69, 73, 74, 83, 87, 89, 91, 94, 103, 107, 109, 122, 129, 130, 142, 144, 145, 148, 150, 160, 174, 175, 179, 184, 190, 191, 198, 199, 201, 204, 206, 208, 216, 219, 222, 224, 228, 231, 236, 240, 241, 244, 248, 255, 257, 261, 261, 266, 274, 277, 279, 289, 291, 294, 296, 297, 366, 366, 439, 440, 449, 450, 485, 492], "ζ = 1/2": [44, 51, 54, 57, 58, 60, 61, 63, 63, 66, 82, 87, 90, 92, 94, 94, 104, 106, 114, 114, 124, 127, 139, 139, 147, 147, 150, 152, 179, 180, 181, 187, 192, 194, 198, 200, 202, 203, 205, 210, 211, 214, 216, 221, 232, 233, 238, 238, 244, 245, 246, 247, 256, 256, 265, 266, 278, 279, 280, 283, 291, 292, 297, 297, 368, 368, 443, 444, 445, 446, 491, 491]}}, "density_of_states": {"bin_width_cm-1": 25, "percent_of_modes": [0, 3, 10, 10, 5, 8, 4, 10, 10, 11, 7, 10, 0, 0, 3, 0, 0, 4, 1, 3]}, "mean_frequency_cm-1": 203, "mean_frequency_by_element_cm-1": {"Gd": 97, "Fe": 135, "Al": 341, "S": 239}, "debye_temperature_of_the_mean_frequency_K": 390, "widest_gap_cm-1": 69, "branch_groups": [{"branches": 64, "range_cm-1": [0, 301], "kinetic_energy_percent": {"S": 59, "Gd": 28}}, {"branches": 2, "range_cm-1": [361, 368], "kinetic_energy_percent": {"S": 99}}, {"branches": 4, "range_cm-1": [437, 456], "kinetic_energy_percent": {"Al": 57, "S": 43}}, {"branches": 2, "range_cm-1": [476, 492], "kinetic_energy_percent": {"Al": 62, "S": 38}}], "zero_point_energy_meV_per_atom": 37.8, "vibrational_free_energy_meV_per_atom": {"50 K": 37, "100 K": 34, "200 K": 17, "298 K": -11, "600 K": -136, "1000 K": -360}, "vibrational_entropy_J_per_K_mol_atoms": {"50 K": 3.4, "100 K": 10.2, "200 K": 22.2, "298 K": 30.9, "600 K": 47.4, "1000 K": 59.9}, "isochoric_heat_capacity_J_per_K_mol_atoms": {"50 K": 6.3, "100 K": 13.7, "200 K": 20.4, "298 K": 22.6, "600 K": 24.3, "1000 K": 24.7}, "isochoric_specific_heat_at_298_K_J_per_g_K": 0.349, "mean_on_site_force_constant_N_per_m": {"Gd": 113, "Fe": 69, "Al": 219, "S": 121}, "rms_displacement_along_one_axis_at_298_K_Å": {"Gd": 0.095, "Fe": 0.111, "Al": 0.089, "S": 0.092}, "rms_displacement_along_one_axis_at_0_K_Å": {"Gd": 0.037, "Fe": 0.051, "Al": 0.05, "S": 0.051}, "rms_displacement_by_axis_at_298_K_Å": {"Gd": {"c": 0.095, "perpendicular to c": 0.095}, "Fe": {"c": 0.095, "perpendicular to c": 0.118}, "Al": {"c": 0.079, "perpendicular to c": 0.094}, "S": {"c": 0.092, "perpendicular to c": 0.092}}}, "ground_state": {"method": "r²SCAN", "program": "dft", "energy_above_hull_meV_per_atom": 8, "magnetic_order": "ferrimagnetic", "kind_of_order_is_decided_in_this_method": false}, "notes_on_the_results": {"notes": ["The zone's boundary is listed only where a wave doubles the cell. The softest mode there has 76% of its kinetic energy on Gd, 13% on Fe and 11% on S. Fe moves furthest.", "The remaining notes are on the crystal's structure and ground state.", "The magnetic order is undecided, since the lowest states are too close to rank with confidence.", "In its magnetic order, a distortion strains the crystal by up to 0.4% and shifts atoms by up to 0.03 Å, which is averaged out in the structure that is given.", "Without a U, the gap in r²SCAN of a compound with moments on an open d shell can be several times too narrow."]}, "run_times": {"this_property": ["r²SCAN single point, 649 runs (spin-polarised): from 2.2 min (24 atoms, 192 k-points) to 30 min (48 atoms, 96 k-points) on 16 vCPUs, summing to 95 h.", "PBEsol+U single point, 3 runs (24 atoms, spin-polarised): from 22 s (24 k-points) to 93 s (96 k-points) on 16 vCPUs (AMD EPYC), summing to 2.4 min.", "PBEsol+U single point, 2 runs (24 atoms, 12 k-points, spin-polarised, light settings): 27 to 29 s each on 4 vCPUs (AMD EPYC).", "PBEsol+U search for the lowest filling of the orbitals, 2 runs (24 atoms, 8 k-points, spin-polarised, light settings): 63 s to 1.9 min each on 4 vCPUs (AMD EPYC).", "PBEsol+U relaxation (24 atoms, 24 k-points, spin-polarised, 7 steps): 60 s on 16 vCPUs (AMD EPYC).", "PBEsol+U single point with band energies, 3 runs (24 atoms, 96 k-points, spin-polarised): from 52 s (bands at 15 k-points) to 2.0 min (bands at 119 k-points) on 16 vCPUs (AMD EPYC), summing to 4.5 min.", "PBEsol+U DFPT permittivity and Born charges with their ground state (24 atoms, 60 k-points, 288-point k-mesh for the field's response in a reduced basis, spin-polarised): 20 min on 32 vCPUs (Intel Xeon).", "phonopy, phonon spectrum and thermal properties from given force constants (24 atoms): 28 s on 4 vCPUs (Intel Xeon).", "phonopy, phonon density of states from given force constants (24 atoms): 10 s on 4 vCPUs (Intel Xeon).", "phonopy, phonon dispersion from given force constants (24 atoms): 2 s on 4 vCPUs (Intel Xeon).", "Together these used 1539 vCPU-hours."]}}